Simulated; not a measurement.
{"formula": "Li2CoW2O8", "space_group": "P-1", "property": "phonon spectrum", "method": {"name": "harmonic phonons by finite displacements in r²SCAN+U", "program": "The DFT code for the forces and phonopy 4.13 for the interpolation, with our own scripts for the force constants and sums", "known_error": "In our tests of r²SCAN on magnetic insulators, mostly with a U, the highest optical frequency at Γ, without any longitudinal shift, was typically 1% from the measured one and at worst 35% (17 crystals), and the entropy, which lacks the spins' part, up to 22% too low (4)."}, "notes": ["The force constants are from frozen waves at 8 distinct wavevectors, on a superlattice that is at least 9 Å across.", "The LO–TO splitting is from Born charges and ε∞ found by perturbation theory with PBEsol+U, on the crystal as relaxed in PBEsol+U, with a U of 3.32 eV on Co and 6.2 eV on W, so the longitudinal modes and the highest frequency are less sure than the rest.", "The optical frequencies at Γ are without the shift of the longitudinal modes.", "On a superlattice under 10 Å across the displacements may be off by 5% or more, since it has few of the long waves on which they rest.", "The sums over the modes are given whether or not the crystal survives to each temperature, and leave out anharmonicity, thermal expansion and the spins' part.", "An instability between the calculated wavevectors could be missed, as could a weak one to a uniform strain.", "The Debye temperature is that of a Debye spectrum with the same mean frequency, and can lie far from the usual one, which rests on the sound waves.", "The dispersion's lines are in the reciprocal axes of the conventional cell, and run from Γ up to the wave that doubles the primitive cell. A point with * is interpolated, which is least sure for the lowest branches, and can make a real mode imaginary. At ζ = 0 the longitudinal modes have their shift for that direction. On a superlattice under 10 Å across, a low mode with * can be off by half or more, as one was in our test of HfVGe.", "Wavevectors q are in the reciprocal axes of the conventional cell.", "The values leave out spin–orbit coupling.", "The remaining notes are on the crystal's structure and ground state.", "In our tests on oxides, the gap in r²SCAN with a U missed measured ones by 0.5 eV on average, and was about as often too wide as too narrow.", "r²SCAN+U can choose the wrong magnetic order, or give one to a crystal that really has none."], "values": {"has_imaginary_modes": false, "highest_frequency_cm-1": 955, "optical_frequencies_at_gamma_cm-1": [111, 140, 155, 173, 189, 207, 222, 239, 264, 269, 273, 279, 289, 311, 316, 330, 351, 365, 368, 384, 389, 411, 420, 436, 455, 468, 472, 548, 553, 611, 724, 752, 774, 796, 899, 909], "highest_longitudinal_frequency_at_gamma_cm-1": 954, "frequencies_at_zone_boundary_cm-1": {"q = (0, 1/2, 0)": [67, 82, 100, 128, 137, 140, 160, 189, 199, 213, 243, 258, 262, 293, 297, 306, 319, 324, 358, 360, 362, 375, 381, 388, 412, 414, 440, 456, 478, 481, 559, 589, 633, 719, 732, 798, 861, 917, 922], "q = (0, 1/2, 1/2)": [74, 79, 111, 117, 141, 153, 178, 188, 196, 213, 242, 272, 290, 293, 304, 313, 327, 338, 343, 344, 359, 368, 386, 387, 403, 410, 419, 447, 475, 477, 553, 602, 614, 729, 736, 805, 842, 902, 943], "q = (0, 0, 1/2)": [78, 78, 85, 110, 124, 142, 175, 189, 215, 236, 246, 256, 256, 272, 278, 316, 322, 327, 339, 350, 364, 377, 379, 397, 403, 416, 442, 445, 476, 490, 559, 584, 625, 759, 770, 800, 803, 917, 922], "q = (1/2, 0, 1/2)": [82, 107, 118, 119, 131, 156, 163, 182, 213, 221, 224, 262, 265, 282, 304, 316, 321, 339, 339, 349, 354, 371, 374, 396, 406, 426, 443, 463, 465, 480, 550, 569, 615, 732, 755, 814, 841, 911, 912], "q = (1/2, 0, 0)": [83, 88, 118, 129, 139, 170, 179, 179, 203, 207, 231, 238, 271, 277, 304, 312, 320, 326, 341, 343, 358, 362, 372, 385, 416, 434, 441, 451, 464, 484, 550, 602, 615, 718, 751, 825, 874, 901, 909], "q = (1/2, 1/2, 0)": [89, 92, 106, 118, 129, 148, 172, 196, 208, 220, 239, 259, 263, 272, 294, 303, 319, 325, 332, 341, 344, 370, 372, 394, 407, 423, 445, 458, 485, 491, 556, 619, 657, 724, 777, 781, 812, 906, 907], "q = (1/2, 1/2, 1/2)": [90, 100, 103, 113, 137, 171, 184, 188, 196, 222, 248, 254, 277, 283, 286, 301, 326, 335, 340, 341, 348, 371, 379, 382, 399, 416, 430, 449, 475, 495, 550, 634, 634, 739, 747, 797, 809, 899, 925]}, "dispersion_cm-1": {"(ζ, 0, 0)": {"ζ = 0": [0, 0, 0, 111, 140, 156, 175, 189, 212, 222, 244, 264, 270, 279, 289, 311, 316, 319, 330, 358, 365, 371, 389, 397, 420, 430, 436, 461, 472, 478, 553, 611, 618, 725, 752, 774, 884, 906, 909], "ζ = 1/4*": [48, 61, 103, 115, 135, 163, 178, 192, 197, 220, 231, 242, 276, 283, 297, 314, 315, 325, 336, 343, 353, 369, 387, 403, 408, 434, 436, 458, 473, 477, 552, 602, 619, 720, 751, 800, 880, 901, 914], "ζ = 1/2": [83, 88, 118, 129, 139, 170, 179, 179, 203, 207, 231, 238, 271, 277, 304, 312, 320, 326, 341, 343, 358, 362, 372, 385, 416, 434, 441, 451, 464, 484, 550, 602, 615, 718, 751, 825, 874, 901, 909]}, "(0, ζ, 0)": {"ζ = 0": [0, 0, 0, 111, 140, 169, 174, 189, 207, 222, 240, 264, 272, 279, 286, 303, 311, 330, 330, 362, 365, 382, 389, 402, 420, 434, 436, 457, 472, 503, 549, 553, 611, 737, 752, 774, 864, 909, 922], "ζ = 1/4*": [43, 48, 93, 109, 138, 155, 167, 187, 196, 225, 237, 260, 269, 284, 302, 307, 307, 323, 342, 355, 367, 381, 392, 400, 408, 421, 436, 462, 474, 491, 553, 569, 624, 728, 743, 786, 862, 913, 923], "ζ = 1/2": [67, 82, 100, 128, 137, 140, 160, 189, 199, 213, 243, 258, 262, 293, 297, 306, 319, 324, 358, 360, 362, 375, 381, 388, 412, 414, 440, 456, 478, 481, 559, 589, 633, 719, 732, 798, 861, 917, 922]}, "(0, 0, ζ)": {"ζ = 0": [0, 0, 0, 111, 140, 163, 177, 189, 211, 222, 240, 264, 269, 279, 281, 292, 311, 316, 330, 351, 365, 382, 389, 407, 418, 420, 436, 457, 472, 496, 553, 589, 611, 752, 774, 794, 804, 909, 926], "ζ = 1/4*": [42, 47, 74, 106, 139, 148, 180, 188, 212, 228, 243, 257, 265, 273, 280, 299, 316, 323, 335, 359, 364, 370, 391, 399, 414, 417, 435, 455, 473, 491, 557, 586, 619, 756, 773, 795, 804, 912, 925], "ζ = 1/2": [78, 78, 85, 110, 124, 142, 175, 189, 215, 236, 246, 256, 256, 272, 278, 316, 322, 327, 339, 350, 364, 377, 379, 397, 403, 416, 442, 445, 476, 490, 559, 584, 625, 759, 770, 800, 803, 917, 922]}}, "density_of_states": {"bin_width_cm-1": 50, "percent_of_modes": [1, 5, 8, 7, 8, 9, 12, 11, 9, 6, 1, 4, 3, 0, 4, 3, 3, 1, 5, 0]}, "mean_frequency_cm-1": 393, "mean_frequency_by_element_cm-1": {"Li": 355, "Co": 199, "W": 198, "O": 476}, "debye_temperature_of_the_mean_frequency_K": 755, "widest_gap_cm-1": 14, "branch_groups": [{"branches": 30, "range_cm-1": [0, 532], "kinetic_energy_percent": {"O": 52, "Li": 20, "W": 18}}, {"branches": 3, "range_cm-1": [545, 703], "kinetic_energy_percent": {"O": 94}}, {"branches": 4, "range_cm-1": [717, 888], "kinetic_energy_percent": {"O": 92}}, {"branches": 2, "range_cm-1": [897, 955], "kinetic_energy_percent": {"O": 95}}], "zero_point_energy_meV_per_atom": 73.2, "vibrational_free_energy_meV_per_atom": {"50 K": 73, "100 K": 72, "200 K": 64, "298 K": 49, "600 K": -31, "1000 K": -192}, "vibrational_entropy_J_per_K_mol_atoms": {"50 K": 1.0, "100 K": 3.9, "200 K": 11.2, "298 K": 17.7, "600 K": 32.3, "1000 K": 44.3}, "isochoric_heat_capacity_J_per_K_mol_atoms": {"50 K": 2.3, "100 K": 6.8, "200 K": 14.3, "298 K": 18.3, "600 K": 22.8, "1000 K": 24.1}, "isochoric_specific_heat_at_298_K_J_per_g_K": 0.419, "mean_on_site_force_constant_N_per_m": {"Li": 54, "Co": 160, "W": 800, "O": 263}, "rms_displacement_along_one_axis_at_298_K_Å": {"Li": 0.116, "Co": 0.075, "W": 0.062, "O": 0.081}, "rms_displacement_along_one_axis_at_0_K_Å": {"Li": 0.086, "Co": 0.041, "W": 0.027, "O": 0.055}, "rms_displacement_by_axis_at_298_K_Å": {"Li": {"a": 0.115, "b": 0.119, "c": 0.113}, "Co": {"a": 0.072, "b": 0.078, "c": 0.075}, "W": {"a": 0.061, "b": 0.061, "c": 0.063}, "O": {"a": 0.08, "b": 0.081, "c": 0.083}}}, "measured": ["Measured: highest zone-centre phonon 910 cm⁻¹ (powder, infrared absorption)."], "structure": {"cell": {"a": 4.924, "b": 5.623, "c": 5.865, "alpha": 108.88, "beta": 91.54, "gamma": 115.61}, "sites": [["Li", "2i", 0.4692, 0.9301, 0.2549], ["Co", "1a", 0, 0, 0], ["W", "2i", 0.2366, 0.4657, 0.6658], ["O", "2i", 0.0137, 0.7522, 0.1922], ["O", "2i", 0.0507, 0.7215, 0.6663], ["O", "2i", 0.4571, 0.2769, 0.5432], ["O", "2i", 0.4697, 0.2414, 0.0781]], "relaxed_in": "r²SCAN+U (U = 2.3 eV on Co and 3 eV on W)", "starting_structure": "a measured one from the Crystallography Open Database"}, "ground_state": {"method": "r²SCAN+U", "program": "dft", "energy_above_hull_meV_per_atom": 0, "magnetic_order": "antiferromagnetic"}, "notes_on_the_results": {"notes": ["The zone's boundary is listed only where a wave doubles the cell. The softest mode there has 79% of its kinetic energy on W and 20% on O, and moves the atoms mostly along a.", "The forces are those of its calculated antiferromagnetic order at 0 K."]}, "run_times": {"this_property": ["r²SCAN+U single point, 190 runs (spin-polarised): from 17 s (26 atoms, 72 k-points) to 58 s (52 atoms, 36 k-points) on 16 vCPUs (AMD EPYC), summing to 2.1 h.", "PBEsol+U single point, 3 runs (26 atoms, spin-polarised): from 8 s (36 k-points) to 22 s (160 k-points) on 16 vCPUs (AMD EPYC), summing to 40 s.", "PBEsol+U search for the lowest filling of the orbitals (26 atoms, 12 k-points, spin-polarised, light settings): 40 s on 4 vCPUs (AMD EPYC).", "PBEsol+U relaxation (26 atoms, 36 k-points, spin-polarised, 7 steps): 17 s on 16 vCPUs (AMD EPYC).", "PBEsol+U single point with band energies, 2 runs (26 atoms, 160 k-points, spin-polarised): 22 s (bands at 22 k-points) and 34 s (bands at 143 k-points) on 16 vCPUs (AMD EPYC).", "PBEsol+U DFPT permittivity and Born charges with their ground state (26 atoms, 60 k-points, further k-points of its own for the field's response, spin-polarised): 2.4 min on 16 vCPUs (AMD EPYC).", "phonopy, phonon spectrum and thermal properties from given force constants (13 atoms): 8 s on 4 vCPUs (AMD EPYC).", "phonopy, phonon density of states from given force constants (13 atoms): 4 s on 4 vCPUs (AMD EPYC).", "phonopy, phonon dispersion from given force constants (13 atoms): 1 s on 4 vCPUs (AMD EPYC).", "Together these used 34 vCPU-hours."]}}